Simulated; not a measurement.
{"formula": "Cu3Au8Ga2", "space_group": "P2/m", "property": "Mössbauer parameters", "of": {"nucleus": "197Au"}, "method": {"name": "r²SCAN", "program": "dft", "known_error": "Those of linear gold(I) were 11 to 38% too small, and those of square-planar gold(III) up to 1.9 mm/s off, most of all where the measured one is near zero."}, "notes": ["Spin–orbit coupling is left out, which can move the gradients at and beside Au. In our tests it moved some heavy elements' by next to nothing, and Bi's in Bi₂Se₃ by over half."], "caution": "Some of these results are doubtful; see the notes after them.", "values": {"sites": {"Au1": {"isomer_shift_mm_per_s": null, "quadrupole_splitting_mm_per_s": 1.23, "Vzz_1e21_V_per_m2": 11.6, "asymmetry": 0.06, "Vzz_axis": "at 66° to its shortest bond (to Ga)"}, "Au2": {"isomer_shift_mm_per_s": null, "quadrupole_splitting_mm_per_s": 1.21, "Vzz_1e21_V_per_m2": 11.4, "asymmetry": 0.06, "Vzz_axis": "at 67° to its shortest bond (to Ga)"}, "Au3": {"isomer_shift_mm_per_s": null, "quadrupole_splitting_mm_per_s": 0.85, "Vzz_1e21_V_per_m2": 7.99, "asymmetry": 0.02, "Vzz_axis": "at 49° to its shortest bond (to Ga)"}, "Au4": {"isomer_shift_mm_per_s": null, "quadrupole_splitting_mm_per_s": 1.34, "Vzz_1e21_V_per_m2": 11.4, "asymmetry": 0.8, "Vzz_axis": "at 54° to its shortest bond (to Cu)"}}}, "structure": {"cell": {"a": 8.037, "b": 3.978, "c": 8.062, "beta": 119.35}, "sites": [["Cu", "1a", 0, 0, 0], ["Cu", "2n", 0.2366, 0.5, 0.2362], ["Au", "2m", 0.1246, 0, 0.3777], ["Au", "2m", 0.3785, 0, 0.1241], ["Au", "2n", 0.1331, 0.5, 0.8675], ["Au", "2n", 0.387, 0.5, 0.6124], ["Ga", "2m", 0.2557, 0, 0.7423]], "relaxed_in": "r²SCAN", "starting_structure": "a calculated one from the Alexandria database"}, "ground_state": {"method": "r²SCAN", "program": "dft", "energy_above_hull_meV_per_atom": 61, "magnetic_order": "none"}, "notes_on_the_results": {"notes": ["The parameters are for atoms at rest. Velocities are for the γ ray of 77.3 keV. The splitting has the sign of eQVzz, for the ground level's tabulated quadrupole moment Q of +547 mb (Stone, IAEA, INDC(NDS)-0833, 2021). A site's number counts its element's sites in the structure's order.", "At Au1 the isomer shift comes out as +2.02 mm/s.", "At Au2 the isomer shift comes out as +2.00 mm/s.", "At Au2, a coarser mesh of k-points changes the quadrupole splitting by 0.06 mm/s.", "At Au3 the isomer shift comes out as +2.20 mm/s.", "At Au4 the isomer shift comes out as +1.80 mm/s.", "By Löwdin's projections in the DFT code, Au1's d orbitals hold 9.70 electrons, and dxy + dx²−y² − (dxz + dyz)/2 − dz² is −0.02, with z along the axis of Vzz; Au2's d orbitals hold 9.70 electrons, and dxy + dx²−y² − (dxz + dyz)/2 − dz² is −0.02, with z along the axis of Vzz; Au4's d orbitals hold 9.70 electrons, and dxy + dx²−y² − (dxz + dyz)/2 − dz² is −0.02, with z along the axis of Vzz. These counts move charge from anions to cations, so they compare only between sites with like neighbours, and to about 0.03 electron. A positive imbalance makes Vzz more positive, but uneven p orbitals, which aren't counted, often outweigh it.", "The isomer shift is against a source in Pt, from the density at the nucleus by a straight line that is fitted to the measured shifts of 12 sites. It misses those by nearly a fifth of their range, so the shift isn't given as a value.", "The remaining notes are on the crystal's structure and ground state.", "The crystal's structure is within 0.1 Å of space group Cmmm."]}, "run_times": {"this_property": ["r²SCAN single point with electric field gradients (13 atoms, 864 k-points): 31 s on 16 vCPUs (Intel Xeon).", "r²SCAN single point with electric field gradients on a coarser k-mesh as a check (13 atoms, 384 k-points): 92 s on 4 vCPUs (Intel Xeon).", "r²SCAN single point (13 atoms, 384 k-points): 48 s on 16 vCPUs (Intel Xeon).", "Together these used 27 vCPU-minutes."]}}